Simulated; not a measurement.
{"formula": "Co6OF11", "space_group": "Cm", "property": "orbital make-up of the electronic states", "method": {"name": "r²SCAN+U (U = 2.3 eV on Co), with Löwdin's projections of the states", "program": "our DFT code", "known_error": "In our tests on eleven compounds of Cr to Ni, VASP's U, which acts on other orbitals than our DFT code's, gave the d states 1 to 9 points more of the valence edge, in one made the lowest empty state another band's, and moved the d states' centre up by up to 0.4 eV and the anion's p down by up to 0.6 in the five where those were compared, while another choice of orbitals often changes a share by 10 to 60% of itself."}, "notes": ["Our DFT code projects the states on free atoms' orbitals, made orthogonal by Löwdin's method, and our own script averages over energy, so counts and shares are approximate.", "A shell's centre is the mean energy of the middle 80% of its filled states, over all its element's atoms, and its marks are the means around their 10% and 90% points. Its count includes its share of the bonds, so a formally empty shell has one too.", "What a shell has below the lowest energy that is counted, as in the 2s bands of N, O and F, is left out, so its count can be short.", "Energies are from the valence-band top, and states are counted down to −12 eV. A shell may have gaps between its marks, so its centre is a mean and needn't be a level. Weight in a distant band can pull a mark far out, and the centre too.", "The U lowers the filled states of the shell that it acts on and raises the empty ones, so these figures depend on its size.", "The shares of the highest filled and the lowest empty state are means over any states that are degenerate with them. Those within 0.3 eV can differ, since a flatter band nearby can outweigh that state.", "The rest of the states lies in shells that aren't named, such as most elements' outer s, or in no orbital, as between the atoms. Most metals' empty p shells aren't projected on, so their neighbours' counts and shares take in part of that weight.", "The remaining notes are on the crystal's structure and ground state.", "In our tests on five chlorides and bromides, the gap in r²SCAN with a U was up to 1.5 eV too narrow. We have tested no fluoride, whose gap may be several eV too narrow.", "r²SCAN+U can choose the wrong magnetic order, or give one to a crystal that really has none."], "caution": "The crystal's structure or ground state is in some doubt; see the notes after the results.", "structure": {"cell": {"a": 9.091, "b": 6.661, "c": 7.258, "beta": 110.01}, "sites": [["Co", "2a", 0, 0, 0], ["Co", "2a", 0.0066, 0, 0.4736], ["Co", "2a", 0.3214, 0, 0.3314], ["Co", "2a", 0.3313, 0, 0.8268], ["Co", "2a", 0.663, 0, 0.1588], ["Co", "2a", 0.668, 0, 0.6543], ["O", "2a", 0.094, 0, 0.2949], ["F", "2a", 0.232, 0, 0.0309], ["F", "2a", 0.4346, 0, 0.626], ["F", "2a", 0.5563, 0, 0.3588], ["F", "2a", 0.7665, 0, 0.9533], ["F", "2a", 0.9046, 0, 0.686], ["F", "4b", 0.1614, 0.1957, 0.6578], ["F", "4b", 0.3308, 0.3064, 0.3331], ["F", "4b", 0.4991, 0.1964, 0.9894]], "relaxed_in": "r²SCAN+U (U = 2.3 eV on Co)", "starting_structure": "a calculated one from the Alexandria database"}, "values": {"filled_shells": {"Co 3d": {"electrons_per_atom": 7.1, "centre_eV": -2.63, "lower_mark_eV": -6.1, "upper_mark_eV": -0.3}, "O 2p": {"electrons_per_atom": 5.0, "centre_eV": -2.71, "lower_mark_eV": -5.8, "upper_mark_eV": -0.7}, "F 2p": {"electrons_per_atom": 5.7, "centre_eV": -4.42, "lower_mark_eV": -6.2, "upper_mark_eV": -2.2}}, "shares_within_0.3_eV_of_the_valence_band_top_percent": {"Co 3d": 82, "F 2p": 12, "O 2p": 5, "the rest": 1}, "shares_within_0.3_eV_of_the_conduction_band_bottom_percent": {"Co 3d": 75, "O 2p": 19, "F 2p": 3, "the rest": 2}, "shares_of_the_highest_filled_state_percent": {"Co 3d": 75, "O 2p": 14, "F 2p": 11}, "shares_of_the_lowest_empty_state_percent": {"Co 3d": 78, "O 2p": 15, "F 2p": 4, "the rest": 3}, "other_spins_edge_below_the_valence_band_top_eV": 0.07, "other_spins_edge_above_the_conduction_band_bottom_eV": 2.08, "top_and_bottom_have_opposite_spins": true}, "ground_state": {"method": "r²SCAN+U", "program": "our DFT code", "energy_above_hull_meV_per_atom": 25, "magnetic_order": "ferrimagnetic"}, "notes_on_the_results": {"notes": ["The remaining notes are on the crystal's structure and ground state.", "The electrons with a U may settle in several states, and this is the lowest that a search found in this cell."]}, "run_times": {"this_property": ["Our DFT code, r²SCAN+U single point with density of states (18 atoms, 100 k-points, 968-point k-mesh for the density of states, spin-polarised): 2.6 min on 16 vCPUs (AMD EPYC)."]}}